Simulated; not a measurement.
{"formula": "HgZnS2", "space_group": "P-4m2", "property": "elastic stiffness", "method": {"name": "r²SCAN, from the stresses under strains of about 1% with the atoms relaxed, at 0 K", "program": "dft", "known_error": "In our tests of r²SCAN on semiconductors and insulators without moments, the bulk modulus was typically 6% from the measured one (167 crystals), and the shear modulus 4%, mostly too high (57)."}, "notes": ["The constants are the independent ones, in Voigt's notation, with x along a and y in the plane of a and b.", "The first three moduli are a polycrystal's, as Hill's means of Reuss's and Voigt's bounds, and they give the sound speeds and the Debye temperature. The hydrostatic bulk modulus is a single crystal's, in the limit of zero pressure. The minimum conductivity is Cahill's estimate of what vibrations alone would carry in the same solid fully disordered, at high temperature, and isn't the crystal's.", "An elastically stable crystal can still have unstable vibrations.", "The values leave out spin–orbit coupling."], "caution": "The crystal's structure or ground state is in some doubt; see the notes after the results.", "values": {"bulk_modulus_GPa": 67.8, "shear_modulus_GPa": 22.4, "young_modulus_GPa": 60.5, "poisson_ratio": 0.35, "elastically_stable": true, "elastic_constants_GPa": {"C11": 104, "C12": 37.4, "C13": 59.5, "C33": 89.6, "C44": 30.2, "C66": 13.3}, "density_g_per_cm3": 6.07, "hydrostatic_bulk_modulus_GPa": 67.8, "bulk_modulus_bounds_GPa": [67.8, 67.9], "shear_modulus_bounds_GPa": [20.5, 24.2], "universal_anisotropy_index": 0.9, "bulk_over_shear_modulus": 3.03, "young_moduli_along_x_y_z_GPa": [64.8, 64.8, 39.7], "linear_compressibilities_along_x_y_z_per_TPa": [5.35, 5.35, 4.05], "longitudinal_sound_speed_km_per_s": 4.01, "transverse_sound_speed_km_per_s": 1.92, "mean_sound_speed_km_per_s": 2.16, "debye_temperature_K": 227, "minimum_lattice_thermal_conductivity_W_per_m_K": 0.55}, "structure": {"cell": {"a": 3.963, "c": 5.744}, "sites": [["Hg", "1a", 0, 0, 0], ["Zn", "1c", 0.5, 0.5, 0.5], ["S", "2g", 0, 0.5, 0.28]], "relaxed_in": "r²SCAN", "starting_structure": "a calculated one from the Open Quantum Materials Database"}, "ground_state": {"method": "r²SCAN", "program": "dft", "energy_above_hull_meV_per_atom": 34, "magnetic_order": "none"}, "notes_on_the_results": {"notes": ["The remaining notes are on the crystal's structure and ground state.", "Learned potentials relaxed some other structures of this formula and put them higher, and DFT didn't calculate them, so one may still be lower.", "Without spin–orbit coupling, a narrow gap in r²SCAN of a compound of Sb, Te, Hg or Tl can be too wide as well as too narrow."]}, "run_times": {"this_property": ["r²SCAN relaxation in a fixed cell for the elastic constants, 2 runs (4 atoms, 576 k-points, 5 steps): 11 to 14 s each on 16 vCPUs (AMD EPYC).", "r²SCAN relaxation in a fixed cell for the elastic constants, 3 runs (4 atoms, 576 k-points, 2 steps): 11 to 13 s each on 4 vCPUs (AMD EPYC), summing to 36 s.", "r²SCAN single point for the elastic constants (4 atoms, 576 k-points): 9 s on 4 vCPUs (AMD EPYC).", "Together these used 9.7 vCPU-minutes."]}}